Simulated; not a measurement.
{"formula": "Sr2Pd3GaGe4", "space_group": "P-4m2", "property": "plasma frequency and Fermi velocity", "method": {"name": "r²SCAN", "program": "The DFT code and BoltzTraP2 26.3.1", "known_error": "In our tests on 28 metals, its plasma frequencies missed the measured ones by 13% in the median and were mostly too high, most of all in the magnets Fe and FeSn, at 1.7 and 2.6 times the measured."}, "notes": ["BoltzTraP2 interpolated the bands from 252 irreducible k-points. The sums over the Fermi surface are at 300 K, without spin–orbit coupling. The plasma frequency is Drude's, unscreened. All electrons are taken to have one mean free path λ, which isn't calculated. Correlations that make electrons heavier are left out."], "structure": {"cell": {"a": 4.338, "c": 10.603}, "sites": [["Sr", "2g", 0, 0.5, 0.2529], ["Pd", "1a", 0, 0, 0], ["Pd", "2g", 0, 0.5, 0.6249], ["Ga", "1b", 0.5, 0.5, 0], ["Ge", "1c", 0.5, 0.5, 0.5], ["Ge", "1d", 0, 0, 0.5], ["Ge", "2g", 0, 0.5, 0.8626]], "relaxed_in": "r²SCAN", "starting_structure": "a calculated one from the Alexandria database"}, "values": {"plasma_frequency_eV": 4.81, "rms_fermi_velocity_1e5_m_per_s": 6.67, "resistivity_times_mean_free_path_1e-16_ohm_m2": 14.7, "lowest_plasma_frequency_eV": 3.12, "highest_plasma_frequency_eV": 5.46, "resistivity_times_mean_free_path_along_best_axis_1e-16_ohm_m2": 11.7, "resistivity_times_mean_free_path_along_worst_axis_1e-16_ohm_m2": 30.3}, "ground_state": {"method": "r²SCAN", "program": "dft", "energy_above_hull_meV_per_atom": 32, "magnetic_order": "none"}, "notes_on_the_results": {"notes": ["The plasma frequency is 5.46 eV in the ab plane and 3.12 along c, with a root mean square of 4.81. On their own k-mesh, these sums have 0.40 states per eV and atom at the Fermi level.", "The resistivity times λ is 11.7 × 10⁻¹⁶ Ω m² in the ab plane and 30.3 along c, with a harmonic mean of 14.7."]}, "run_times": {"this_property": ["r²SCAN single point with band energies (10 atoms, 256 k-points, bands at 50 k-points): 23 s on 4 vCPUs (AMD EPYC).", "r²SCAN single point with band energies, 4 runs (10 atoms, 256 k-points): from 14 s (bands at 115 k-points) to 38 s (bands at 320 k-points) on 16 vCPUs (AMD EPYC), summing to 1.7 min.", "BoltzTraP2, band interpolation and Boltzmann transport, 3 runs (10 atoms, 6 bands): from 5 s (50 irreducible k-points) to 8 s (252 irreducible k-points) on 4 vCPUs (AMD EPYC), summing to 18 s.", "Together these used 30 vCPU-minutes."]}}